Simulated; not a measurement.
{"material": "amorphous Si₇₄Y₂₆ oxynitride with 58% N", "family": "silicate glasses and oxynitrides", "design": {"base": "Si", "second": "Y", "second_percent": 26, "third": null, "third_percent": 0, "fourth": null, "fourth_percent": 0, "nitrogen": 58}, "nominal_atomic_percent": {"N": 34.32, "O": 24.85, "Si": 30.21, "Y": 10.61}, "method": "One cell of this glass, which learned potentials quenched from the melt and DFT then relaxed. One cell's values scatter about the glass's. Springs kept the hot anions from pairing. So fast a quench leaves more disorder than a real glass has, and the composition may really crystallise or unmix. VASP then calculated the cells in r²SCAN+rVV10 at one k-point, without spin. A cell counts as relaxed if no force is over 0.15 eV/Å. A learned potential proposes how the ions follow a strain or a field, and directions in which it slides are pinned. That can leave one cell's modulus a fifth too high. The moduli are Voigt's averages, an upper bound. Neighbours are counted within 1.32 times the cation's usual distance to its three nearest anions, and their means are over the cations. The mean bond length averages each kind of bond's median. The formation energy is from the elements' crystals and molecules, whose runs had their own cutoff and k-meshes, with no correction. The electrons' responses are plain r²SCAN's. The spectrum is of independent electrons on a finer mesh, with the empty bands raised by HSE06's shift. Tauc's line is fitted where α is 30,000 to 200,000 per cm, and no gap is given where it ends well below the cells' lowest transitions. The index is at 633 nm, from ε∞ in a finite field, with that spectrum's dispersion.", "check_against_measurements": {"summary": "Against measurements on dense films and bulk glasses of oxides and oxynitrides, this method's mean error, and its root-mean-square error in a change, were: density 1% low and 5% (45 cases); Young's modulus 18% low and 21% (29 cases); index 1% high and 3% (34 cases); dielectric constant κ 3% low and 37% (76 cases); Tauc gap 13% low and 23% (31 cases, and 1 with no value). Over amorphous materials of all sorts, they were 1% high and 2% for 50 bond lengths, and 1% high and 13% for 53 coordination numbers. No formation energy or thermal conductivity was compared.", "properties": {"density": {"bar": "met", "least_change_taken_as_resolved": "12%"}, "Young's modulus": {"bar": "missed, with an error in a change of 21% (23% among films), against a bar of 11% and 64% for predicting no change", "least_change_taken_as_resolved": "26%"}, "refractive index": {"bar": "missed, with an error in a change of 4.1% among films, against a bar of 3.5% and 19% for predicting no change", "least_change_taken_as_resolved": "7%"}, "dielectric constant κ": {"bar": "missed, with an error in a change of 37% (45% among films), against a bar of 15% and 90% for predicting no change", "least_change_taken_as_resolved": "45%"}, "Tauc gap": {"bar": "missed, with an error in a change of 23%, against a bar of 9% and 39% for predicting no change", "least_change_taken_as_resolved": "26%"}, "mean bond length": {"bar": "missed, with an error in a change of 2.7% among films, against a bar of 2% and 22% for predicting no change", "least_change_taken_as_resolved": "4%"}, "mean coordination number": {"bar": "missed, with an error in a change of 13% (15% among films), against a bar of 10% and 69% for predicting no change", "least_change_taken_as_resolved": "17%"}}}, "atoms_in_the_cell": {"N": 35, "O": 26, "Si": 31, "Y": 11}, "density_g_per_cm3": 3.421, "youngs_modulus_gpa": 132.833, "mean_coordination": 4.476, "mean_bond_length_angstrom": 1.927, "formation_energy_ev_per_atom": -2.042, "bulk_modulus_gpa": 86.456, "shear_modulus_gpa": 53.392, "failures": [], "structure_from_the_learned_potential": {"cubic_cell_side_angstrom": 11.036, "positions_angstrom": {"N": [[5.797, 0.32, 4.477], [1.36, 4.55, 6.982], [2.515, 10.567, 0.723], [9.86, 1.016, 7.547], [2.136, 3.27, 4.439], [5.157, 3.149, 3.181], [8.657, 0.231, 4.924], [1.84, 4.379, 1.7], [5.041, 9.427, 10.68], [5.64, 2.882, 8.777], [2.463, 0.837, 3.178], [8.718, 0.451, 10.449], [7.294, 8.574, 9.151], [3.524, 2.607, 6.794], [7.025, 10.327, 1.542], [6.738, 8.826, 3.959], [4.29, 9.085, 5.294], [2.281, 6.8, 8.915], [8.646, 2.888, 5.423], [7.945, 5.587, 0.603], [2.619, 9.728, 9.334], [9.728, 8.796, 7.951], [7.258, 1.159, 6.854], [8.804, 4.058, 2.96], [3.949, 1.102, 10.274], [4.454, 9.725, 2.498], [5.591, 4.417, 6.631], [9.29, 9.242, 3.118], [1.243, 1.449, 5.972], [10.215, 4.66, 0.452], [4.57, 8.32, 8.16], [0.239, 10.753, 9.782], [5.548, 6.717, 10.38], [8.799, 3.788, 9.237], [6.306, 7.184, 6.267]], "O": [[1.403, 5.841, 4.373], [0.02, 0.26, 3.754], [10.727, 9.458, 5.531], [1.44, 4.5, 9.945], [9.238, 6.449, 9.397], [0.687, 2.436, 0.315], [3.558, 4.576, 8.63], [0.221, 7.024, 6.283], [4.387, 3.418, 0.13], [9.448, 8.775, 10.689], [3.574, 5.441, 3.341], [6.387, 1.627, 0.1], [6.659, 7.969, 1.513], [9.905, 6.522, 2.4], [2.071, 8.812, 6.997], [3.961, 6.602, 5.994], [8.289, 1.517, 1.849], [10.884, 2.642, 3.733], [1.066, 8.349, 0.117], [10.558, 10.503, 1.218], [5.408, 5.555, 1.62], [5.948, 5.59, 4.189], [8.828, 7.694, 5.528], [1.814, 9.049, 3.074], [10.256, 4.86, 5.257], [7.103, 9.631, 6.373]], "Si": [[9.956, 10.344, 10.754], [8.889, 8.024, 9.273], [5.465, 5.779, 5.738], [2.158, 4.634, 3.378], [2.036, 5.229, 8.487], [1.432, 9.789, 10.579], [2.822, 8.294, 8.395], [7.553, 0.687, 0.659], [2.018, 3.008, 6.216], [5.697, 8.183, 9.506], [4.547, 3.583, 7.698], [7.722, 9.16, 2.619], [9.881, 10.283, 4.289], [2.736, 10.273, 2.418], [6.484, 6.419, 0.706], [1.158, 1.56, 4.271], [3.732, 10.517, 10.404], [0.555, 5.509, 5.785], [5.611, 9.392, 1.223], [0.769, 4.137, 0.411], [4.825, 8.022, 6.519], [7.312, 8.229, 5.471], [5.155, 2.268, 10.227], [9.674, 3.675, 4.342], [5.059, 4.806, 3.06], [8.982, 5.072, 10.277], [8.915, 1.413, 6.209], [9.205, 5.222, 1.792], [10.079, 8.181, 6.447], [7.03, 0.068, 5.584], [5.238, 9.75, 4.073]], "Y": [[10.958, 8.262, 1.884], [4.094, 1.869, 4.682], [7.4, 3.436, 7.551], [3.739, 5.448, 10.799], [2.916, 2.018, 1.059], [7.22, 2.444, 3.505], [10.193, 2.127, 9.43], [10.398, 1.512, 1.898], [2.336, 7.983, 4.985], [8.01, 10.605, 8.323], [0.729, 10.661, 7.497]]}}, "structure_relaxed_by_dft": {"cubic_cell_side_angstrom": 11.017, "positions_angstrom": {"N": [[5.784, 0.315, 4.474], [1.343, 4.55, 6.972], [2.525, 10.554, 0.722], [9.839, 1.009, 7.565], [2.118, 3.269, 4.434], [5.081, 3.112, 3.123], [8.648, 0.199, 4.948], [1.847, 4.444, 1.689], [5.04, 9.399, 10.643], [5.647, 2.907, 8.763], [2.457, 0.833, 3.183], [8.723, 0.492, 10.477], [7.295, 8.539, 9.118], [3.483, 2.588, 6.825], [7.015, 10.303, 1.524], [6.735, 8.807, 3.948], [4.271, 9.055, 5.259], [2.272, 6.795, 8.928], [8.647, 2.877, 5.427], [7.927, 5.565, 0.591], [2.624, 9.726, 9.315], [9.741, 8.799, 7.948], [7.246, 1.151, 6.851], [8.739, 4.06, 2.972], [3.988, 1.108, 10.272], [4.452, 9.719, 2.479], [5.557, 4.356, 6.562], [9.292, 9.234, 3.094], [1.213, 1.452, 5.966], [10.179, 4.586, 0.465], [4.562, 8.301, 8.13], [0.236, 10.742, 9.76], [5.526, 6.695, 10.342], [8.805, 3.781, 9.192], [6.279, 7.144, 6.23]], "O": [[1.4, 5.844, 4.368], [0.018, 0.276, 3.748], [10.733, 9.436, 5.512], [1.401, 4.479, 9.909], [9.268, 6.44, 9.402], [0.758, 2.422, 0.34], [3.551, 4.581, 8.612], [0.224, 7.016, 6.283], [4.376, 3.45, 0.111], [9.426, 8.777, 10.68], [3.572, 5.441, 3.363], [6.394, 1.68, 0.135], [6.638, 7.939, 1.49], [9.907, 6.482, 2.384], [2.071, 8.781, 6.985], [3.935, 6.569, 5.97], [8.268, 1.497, 1.911], [10.853, 2.651, 3.705], [1.081, 8.338, 0.112], [10.592, 10.485, 1.217], [5.376, 5.554, 1.606], [5.956, 5.532, 4.16], [8.816, 7.675, 5.538], [1.816, 9.032, 3.057], [10.232, 4.874, 5.219], [7.066, 9.595, 6.381]], "Si": [[9.946, 10.342, 10.749], [8.896, 8.012, 9.261], [5.436, 5.745, 5.702], [2.15, 4.642, 3.378], [2.022, 5.228, 8.471], [1.437, 9.789, 10.562], [2.82, 8.283, 8.386], [7.54, 0.706, 0.687], [1.988, 2.999, 6.221], [5.695, 8.158, 9.467], [4.527, 3.571, 7.687], [7.722, 9.149, 2.613], [9.876, 10.263, 4.278], [2.734, 10.261, 2.413], [6.465, 6.4, 0.686], [1.143, 1.566, 4.263], [3.739, 10.506, 10.386], [0.544, 5.505, 5.776], [5.605, 9.368, 1.204], [0.775, 4.124, 0.414], [4.806, 7.996, 6.488], [7.296, 8.202, 5.46], [5.168, 2.296, 10.215], [9.641, 3.673, 4.33], [5.035, 4.784, 3.03], [8.975, 5.053, 10.257], [8.908, 1.402, 6.212], [9.17, 5.192, 1.792], [10.071, 8.178, 6.441], [7.014, 0.052, 5.588], [5.23, 9.73, 4.055]], "Y": [[10.955, 8.231, 1.87], [4.075, 1.852, 4.712], [7.399, 3.452, 7.519], [3.701, 5.472, 10.784], [2.974, 2.026, 1.1], [7.17, 2.452, 3.518], [10.218, 2.15, 9.42], [10.379, 1.506, 1.881], [2.305, 7.972, 4.967], [7.995, 10.595, 8.33], [0.727, 10.636, 7.499]]}}, "run_times": ["melt and quench on the learned potential PET-MAD-S 1.6 (with VASP's single points, to correct its pressure), 6 runs (98 to 103 atoms): 4,025 to 10,056 s each on 4 vCPUs (AMD EPYC, Intel Xeon).", "r²SCAN+rVV10 relaxation in VASP, 6 runs (98 to 103 atoms): 238 to 1,498 s each on 16 vCPUs (AMD EPYC).", "r²SCAN response to a field in VASP, 4 runs (98 to 103 atoms): 1,058 to 1,842 s each on 16 vCPUs (AMD EPYC, Intel Xeon).", "r²SCAN+rVV10 force constants in VASP, 4 runs (98 to 103 atoms): 341 to 885 s each on 16 vCPUs (AMD EPYC, Intel Xeon).", "r²SCAN+rVV10 elastic constants in VASP, 6 runs (98 to 103 atoms): 516 to 1,134 s each on 16 vCPUs (AMD EPYC).", "HSE06 levels in VASP, 4 runs (98 to 103 atoms): 123 to 232 s each on 16 vCPUs (AMD EPYC, Intel Xeon).", "r²SCAN optical spectrum in VASP, 4 runs (98 to 103 atoms): 497 to 756 s each on 16 vCPUs (AMD EPYC)."]}